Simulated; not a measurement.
{"formula": "Li2SrHfCl8", "space_group": "P-1", "property": "electric field gradients and quadrupole couplings", "method": {"name": "r²SCAN+rVV10", "program": "dft", "known_error": "In our tests on 74 crystals, 83 quadrupole couplings of various elements lay typically 10% from the measured ones, and within 25% four times in five, though small ones can be far off."}, "notes": ["The gradients are for atoms at rest. Vzz is the tensor's principal value of largest size. A coupling is the size of eQVzz/h, for the isotope's tabulated quadrupole moment Q (Stone, IAEA, INDC(NDS)-0833, 2021). A site's number counts its element's sites in the structure's order.", "Spin–orbit coupling is left out, which can move the gradients at and beside Hf. In our tests it moved some heavy elements' by next to nothing, and Bi's in Bi₂Se₃ by over half.", "The remaining notes are on the crystal's structure and ground state.", "The gap of a halide in r²SCAN+rVV10 is typically 25 to 35% too narrow, by our tests."], "caution": "Some of these results are doubtful; see the notes after them.", "structure": {"cell": {"a": 6.265, "b": 6.482, "c": 8.243, "alpha": 69.81, "beta": 89.68, "gamma": 80.14}, "sites": [["Li", "2i", 0.4675, 0.347, 0.1855], ["Sr", "1a", 0, 0, 0], ["Hf", "1b", 0, 0, 0.5], ["Cl", "2i", 0.1306, 0.2206, 0.6529], ["Cl", "2i", 0.0973, 0.2607, 0.2172], ["Cl", "2i", 0.3558, 0.7666, 0.5371], ["Cl", "2i", 0.4194, 0.733, 0.0598]], "relaxed_in": "r²SCAN+rVV10", "starting_structure": "a calculated one from the Alexandria database"}, "values": {"sites": {"Li": {"Vzz_1e21_V_per_m2": 0.093, "asymmetry": 0.35, "isotope": "7Li", "quadrupole_coupling_size_MHz": 0.09, "highest_NQR_line_MHz": 0.046}, "Sr": {"Vzz_1e21_V_per_m2": 6.64, "asymmetry": 0.82, "isotope": "87Sr", "quadrupole_coupling_size_MHz": 49.0, "highest_NQR_line_MHz": 7.7}, "Hf": {"Vzz_1e21_V_per_m2": 16.8, "asymmetry": 0.42, "isotope": "177Hf", "quadrupole_coupling_size_MHz": 1370, "highest_NQR_line_MHz": 288}, "Cl1": {"Vzz_1e21_V_per_m2": 5.78, "asymmetry": 0.96, "Vzz_axis": "towards a neighbouring Hf", "isotope": "35Cl", "quadrupole_coupling_size_MHz": 11.4, "highest_NQR_line_MHz": 6.52}, "Cl2": {"Vzz_1e21_V_per_m2": 6.47, "asymmetry": 0.59, "Vzz_axis": "towards a neighbouring Hf", "isotope": "35Cl", "quadrupole_coupling_size_MHz": 12.8, "highest_NQR_line_MHz": 6.75}, "Cl3": {"Vzz_1e21_V_per_m2": 6.03, "asymmetry": 0.62, "Vzz_axis": "at 52° to its shortest bond (to Li)", "isotope": "35Cl", "quadrupole_coupling_size_MHz": 11.9, "highest_NQR_line_MHz": 6.33}, "Cl4": {"Vzz_1e21_V_per_m2": 1.82, "asymmetry": 1.0, "isotope": "35Cl", "quadrupole_coupling_size_MHz": 3.59, "highest_NQR_line_MHz": 2.07}}}, "ground_state": {"method": "r²SCAN+rVV10", "program": "dft", "energy_above_hull_meV_per_atom": 65, "magnetic_order": "none"}, "notes_on_the_results": {"notes": ["By Löwdin's projections, Cl1's p orbital along the axis of Vzz holds 1.74 electrons, and the two across it 1.83 each on average; Cl2's p orbital along the axis of Vzz holds 1.75 electrons, and the two across it 1.86 each on average; Cl3's p orbital along the axis of Vzz holds 1.75 electrons, and the two across it 1.86 each on average. These counts move charge from anions to cations, so they compare only between sites with like neighbours, and to about 0.03 electron. In our tests an imbalance of under 0.2 electron followed the gradient poorly.", "Where the asymmetry is near 1, Vzz's sign and axis say little."]}, "run_times": {"this_property": ["r²SCAN+rVV10 single point with electric field gradients (12 atoms, 144 k-points): 14 s on 16 vCPUs (Intel Xeon).", "r²SCAN+rVV10 single point (12 atoms, 144 k-points): 9 s on 16 vCPUs (AMD EPYC).", "Together these used 6.1 vCPU-minutes."]}}